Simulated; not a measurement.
{"formula": "YRuO4", "space_group": "P2_1/c", "property": "electronic permittivity and Born charges", "method": {"name": "HSE06 perturbation theory, with the ions held, on the structure from r²SCAN, in its magnetic order", "program": "dft", "known_error": "In our tests of HSE06 on 15 magnetic insulators, beside four in which it gave no value or didn't finish, the electronic permittivity was typically 6% from the measured one, and no crystal's mean error was much over 10%, except in two compounds of Eu, whose values were 20 and 51% too high, but no tested crystal had a moment on a 4d or 5d metal."}, "notes": ["The indices and the reflectance, at normal incidence, hold well below the gap and above the vibrations, and the polarisability is by Clausius and Mossotti's relation. A single permittivity is a mean over directions, and the single index and the reflectance follow from the mean electronic permittivity. The principal indices are listed lowest first, and the birefringence is their spread.", "Tensors have x along a and y in the plane of a and b, and a Born tensor is that of the atom at its site's listed position, with a row for each direction of the field. An element's sites are numbered in the structure's order.", "The structure's stability wasn't tested in HSE06.", "The remaining notes are on the crystal's structure and ground state.", "r²SCAN can choose the wrong magnetic order, or give one to a crystal that really has none."], "caution": "Some of these results are doubtful; see the notes after them.", "structure": {"cell": {"a": 7.444, "b": 5.297, "c": 7.377, "beta": 99.27}, "sites": [["Y", "4e", 0.1546, 0.218, 0.3945], ["Ru", "4e", 0.3365, 0.7286, 0.1975], ["O", "4e", 0.1113, 0.5184, 0.1746], ["O", "4e", 0.1833, 0.0046, 0.1221], ["O", "4e", 0.3309, 0.6351, 0.9436], ["O", "4e", 0.4373, 0.0997, 0.8017]], "relaxed_in": "r²SCAN", "starting_structure": "a calculated one from the Alexandria database"}, "values": {"electronic_permittivity": 7.1, "refractive_index": 2.66, "principal_refractive_indices": [2.492, 2.71, 2.783], "birefringence": 0.291, "reflectance_below_the_gap": 0.206, "electronic_polarisability_Å3_per_formula_unit": 11.5, "electronic_permittivity_tensor": [[6.22, 0, 0.12], [0, 7.34, 0], [0.12, 0, 7.74]], "born_charges_e": [{"site": "Y", "mean": 4.33, "tensor": [[4.57, 0.61, 0.16], [-0.15, 4.62, 0.26], [0.18, -0.05, 3.8]]}, {"site": "Ru", "mean": 7.33, "tensor": [[5.9, -0.95, 0.08], [0.92, 7.42, -0.52], [-0.07, 1.72, 8.68]]}, {"site": "O1", "mean": -2.96, "tensor": [[-3.99, -0.34, -0.45], [-0.86, -2.84, 0], [-0.43, 0.1, -2.04]]}, {"site": "O2", "mean": -2.75, "tensor": [[-2.38, 1.37, -0.42], [1.28, -3.45, 0.78], [-0.34, 0.69, -2.41]]}, {"site": "O3", "mean": -3.17, "tensor": [[-1.1, -0.54, 0.83], [-0.46, -1.89, -0.3], [0.65, 0.21, -6.51]]}, {"site": "O4", "mean": -2.79, "tensor": [[-3.0, -1.47, -0.21], [-2.05, -3.86, -0.92], [0.01, -0.75, -1.51]]}]}, "ground_state": {"method": "r²SCAN", "program": "dft", "energy_above_hull_meV_per_atom": 0, "magnetic_order": "antiferromagnetic"}, "notes_on_the_results": {"notes": ["Where the gap without exact exchange is narrow or closed, as it is here, HSE06's electronic permittivity can be far off.", "The remaining notes are on the crystal's structure and ground state.", "Without a U, the gap in r²SCAN of a compound with moments on an open d shell can be several times too narrow.", "The ground state leaves out spin–orbit coupling, which is strong on Ru, and can change or remove the moments, and with them the order and any gap."]}, "run_times": {"this_property": ["HSE06 single point (48 atoms, 18 k-points, spin-polarised): 96 s on 16 vCPUs (AMD EPYC).", "HSE06 DFPT permittivity and Born charges with their ground state (48 atoms, 18 k-points, further k-points of its own for the field's response, spin-polarised): 23 min on 32 vCPUs (AMD EPYC).", "Together these used 13 vCPU-hours."]}}